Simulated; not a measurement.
{"formula": "LaCuOTe", "space_group": "P4/nmm", "property": "cell", "units": {"volume": "Å³ per atom", "a": "Å", "c": "Å"}, "notes": ["A calculated cell leaves out zero-point and thermal expansion, unless its method names them.", "The starting structure is a calculated one from the Materials Project, with 8 atoms in the primitive cell.", "A method without structure_from relaxed the crystal itself. Its time sums all of its runs on this crystal, with any search of magnetic orders. A method with structure_from starts from that ground state, whose runs its time leaves out, and so does one with relaxed_again_from, which then relaxes the crystal by its own method. Runs on elements and free atoms, which many crystals share, are mostly left out too. Machines differ, so like runs' times can differ severalfold. K-points are counted before symmetry."], "calculated": {"the local density approximation": [{"method": "LDA", "program": "our DFT code", "values": {"volume": 19.02, "a": 4.099, "c": 9.057}, "vCPU_hours": 0.042, "longest_run": "Our DFT code, LDA single point with band energies (8 atoms, 144 k-points, bands at 102 k-points): 8 s on 4 vCPUs (AMD EPYC)"}], "GGAs": [{"method": "AM05", "program": "VASP 6.6.1", "values": {"volume": 19.71, "a": 4.135, "c": 9.22}}, {"method": "BLYP", "program": "our DFT code", "values": {"volume": 22.13, "a": 4.257, "c": 9.77}, "vCPU_hours": 0.034, "longest_run": "Our DFT code, BLYP relaxation (8 atoms, 64 k-points, 7 steps): 8 s on 4 vCPUs (AMD EPYC)"}, {"method": "PBE", "program": "VASP 6.6.1", "values": {"volume": 20.69, "a": 4.189, "c": 9.431}}, {"method": "PBE", "program": "our DFT code", "values": {"volume": 20.69, "a": 4.19, "c": 9.428}, "vCPU_hours": 0.031, "longest_run": "Our DFT code, PBE single point (8 atoms, 64 k-points, spin-polarised): 7 s on 4 vCPUs (AMD EPYC)"}, {"method": "PBEsol", "program": "our DFT code", "values": {"volume": 19.6, "a": 4.134, "c": 9.175}, "vCPU_hours": 0.033, "longest_run": "Our DFT code, PBEsol single point (8 atoms, 64 k-points, spin-polarised): 7 s on 4 vCPUs (AMD EPYC)"}, {"method": "PBEsol", "program": "VASP 6.6.1", "values": {"volume": 19.63, "a": 4.134, "c": 9.189}}, {"method": "revPBE", "program": "our DFT code", "values": {"volume": 21.23, "a": 4.217, "c": 9.551}, "vCPU_hours": 0.034, "longest_run": "Our DFT code, revPBE relaxation (8 atoms, 64 k-points, 6 steps): 9 s on 4 vCPUs (AMD EPYC)"}, {"method": "RPBE", "program": "our DFT code", "values": {"volume": 21.44, "a": 4.227, "c": 9.598}, "vCPU_hours": 0.033, "longest_run": "Our DFT code, RPBE single point (8 atoms, 64 k-points, spin-polarised): 7 s on 4 vCPUs (AMD EPYC)"}], "GGAs with dispersion forces": [{"method": "BEEF-vdW", "program": "VASP 6.6.1", "values": {"volume": 21.12, "a": 4.213, "c": 9.518}}, {"method": "optB86b-vdW", "program": "VASP 6.6.1", "values": {"volume": 20.09, "a": 4.167, "c": 9.255}}, {"method": "optB88-vdW", "program": "VASP 6.6.1", "values": {"volume": 20.55, "a": 4.188, "c": 9.375}}, {"method": "PBE+D3", "program": "our DFT code", "values": {"volume": 19.75, "a": 4.149, "c": 9.182}, "vCPU_hours": 0.032, "longest_run": "Our DFT code, PBE+D3 single point (8 atoms, 64 k-points, spin-polarised): 6 s on 4 vCPUs (AMD EPYC)"}, {"method": "rev-vdW-DF2", "program": "VASP 6.6.1", "values": {"volume": 20.2, "a": 4.171, "c": 9.286}}, {"method": "revPBE+D3", "program": "our DFT code", "values": {"volume": 19.44, "a": 4.135, "c": 9.095}, "vCPU_hours": 0.036, "longest_run": "Our DFT code, revPBE+D3 single point (8 atoms, 64 k-points, spin-polarised): 7 s on 4 vCPUs (AMD EPYC)"}, {"method": "rVV10", "program": "VASP 6.6.1", "values": {"volume": 21.1, "a": 4.218, "c": 9.488}}, {"method": "vdW-DF-cx", "program": "VASP 6.6.1", "values": {"volume": 19.73, "a": 4.15, "c": 9.165}}, {"method": "vdW-DF2", "program": "VASP 6.6.1", "values": {"volume": 22.72, "a": 4.296, "c": 9.845}}, {"method": "vdW-DF3-opt2", "program": "VASP 6.6.1", "values": {"volume": 20.07, "a": 4.165, "c": 9.256}}], "meta-GGAs": [{"method": "LAK", "program": "VASP 6.6.1", "values": {"volume": 21.54, "a": 4.228, "c": 9.638}}, {"method": "MS2", "program": "VASP 6.6.1", "values": {"volume": 19.87, "a": 4.146, "c": 9.247}}, {"method": "revTPSS", "program": "VASP 6.6.1", "values": {"volume": 19.84, "a": 4.16, "c": 9.174}}, {"method": "r²SCAN", "program": "our DFT code", "values": {"volume": 20.46, "a": 4.178, "c": 9.376}, "vCPU_hours": 0.058, "longest_run": "Our DFT code, r²SCAN single point (8 atoms, 256 k-points): 14 s on 4 vCPUs (AMD EPYC)"}, {"method": "r²SCAN", "program": "VASP 6.6.1", "values": {"volume": 20.43, "a": 4.177, "c": 9.367}}, {"method": "r²SCAN+D3", "program": "our DFT code", "values": {"volume": 20.05, "a": 4.159, "c": 9.273}, "vCPU_hours": 0.04, "longest_run": "Our DFT code, r²SCAN+D3 single point (8 atoms, 64 k-points, spin-polarised): 8 s on 4 vCPUs (AMD EPYC)"}, {"method": "r²SCAN+D4", "program": "our DFT code", "values": {"volume": 20.19, "a": 4.165, "c": 9.31}, "vCPU_hours": 0.038, "longest_run": "Our DFT code, r²SCAN+D4 relaxation (8 atoms, 64 k-points, 6 steps): 8 s on 4 vCPUs (AMD EPYC)"}, {"method": "r²SCAN+rVV10", "program": "our DFT code", "values": {"volume": 20.11, "a": 4.164, "c": 9.277}, "vCPU_hours": 0.048, "longest_run": "Our DFT code, r²SCAN+rVV10 relaxation (8 atoms, 64 k-points, 6 steps): 9 s on 4 vCPUs (AMD EPYC)"}, {"method": "SCAN", "program": "VASP 6.6.1", "values": {"volume": 20.18, "a": 4.16, "c": 9.332}}], "hybrid functionals": [{"method": "B3LYP", "program": "our DFT code", "values": {"volume": 21.71, "a": 4.232, "c": 9.699}, "vCPU_hours": 0.39, "longest_run": "Our DFT code, B3LYP relaxation (8 atoms, 36 k-points, 6 steps): 43 s on 16 vCPUs (Intel Xeon)"}, {"method": "HSE06", "program": "our DFT code", "values": {"volume": 20.54, "a": 4.174, "c": 9.43}, "vCPU_hours": 0.31, "longest_run": "Our DFT code, HSE06 single point with band energies (8 atoms, 64 k-points, bands at 2 k-points): 24 s on 16 vCPUs (Intel Xeon)"}, {"method": "HSE06+D3", "program": "our DFT code", "values": {"volume": 19.31, "a": 4.12, "c": 9.102}, "vCPU_hours": 0.33, "longest_run": "Our DFT code, HSE06 single point with band energies (8 atoms, 147 k-points, bands at 1 k-point): 43 s on 16 vCPUs (Intel Xeon)"}, {"method": "HSEsol", "program": "our DFT code", "values": {"volume": 19.84, "a": 4.138, "c": 9.267}, "vCPU_hours": 0.85, "longest_run": "Our DFT code, HSEsol relaxation (8 atoms, 36 k-points, 7 steps): 2.3 min on 16 vCPUs (Intel Xeon)"}, {"method": "PBE0", "program": "our DFT code", "values": {"volume": 20.53, "a": 4.175, "c": 9.423}, "vCPU_hours": 0.32, "longest_run": "Our DFT code, PBE0 relaxation (8 atoms, 36 k-points, 5 steps): 29 s on 16 vCPUs (AMD EPYC)"}, {"method": "r²SCAN0", "program": "our DFT code", "values": {"volume": 20.49, "a": 4.175, "c": 9.404}, "vCPU_hours": 0.36, "longest_run": "Our DFT code, r²SCAN0 single point with band energies (8 atoms, 64 k-points, bands at 2 k-points): 41 s on 16 vCPUs (Intel Xeon)"}, {"method": "r²SCANh", "program": "our DFT code", "values": {"volume": 20.47, "a": 4.177, "c": 9.386}, "vCPU_hours": 0.36, "longest_run": "Our DFT code, r²SCANh relaxation (8 atoms, 36 k-points, 4 steps): 44 s on 16 vCPUs (Intel Xeon)"}]}, "without_a_value": [{"methods": ["r²SCAN in ABINIT"]}, {"methods": ["r²SCAN-L in VASP"], "why": "Our set-up doesn't run it."}, {"methods": ["OFR2 in VASP"], "why": "Our set-up doesn't run it."}]}